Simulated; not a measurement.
{"film": "amorphous In–Zn oxide (In:Zn = 1:5)", "defect": "two H in an oxygen vacancy", "method": "Plane-wave PAW DFT in VASP 6.6.1, with the potentials In_d, Ga_d_GW, Zn, O and H, at 450 eV, in a periodic amorphous cell of about 72 metal atoms, made self-consistent at the one k-point (¼, ¼, ¼). Each run begins with a rough one in PBEsol, which in a charged cell gives a BRMIX warning, as it starts from neutral atoms. Every run is a single point at a structure that r²SCAN relaxed in our DFT code, in a cell that a learned potential had quenched. A defect's structure is a minimum from a search about one site. It needn't be the lowest there, nor its charge the stable one. The cell has one defect for about 100 O, and a uniform background cancels any charge. Its O are matched to the perfect film's by the least movement, which also names any vacant site, and a distance from the defect is from the nearest of that site and its H. r²SCAN and LAK are meta-GGAs, and HSE06 is a screened hybrid. A quadrupole coupling, as NMR sees it, is C_Q = eQV_zz/h, where V_zz is the largest principal value in size of the electric field gradient at the nucleus, with the atoms at rest and no spin. η is that tensor's asymmetry, from 0 to 1, and near 1 the sign of C_Q means little. Q is 2.85783 for ²H, −25.58 for ¹⁷O, 772 for ¹¹⁵In, 107 for ⁷¹Ga and 122 for ⁶⁷Zn, in mb (Pyykkö, Mol. Phys. 116, 1328, 2018), the last good to 8%. The cores are frozen, so their polarisation is left out. The atoms described are any H, any hydroxyl's O, the nearest metal to any H on metal and, where electrons are trapped, the nearby metal or pair of metals whose spheres gain most s electrons in r²SCAN. Beside an H, those must also match the metals that hold the electrons in our DFT code. If that leaves no O or no metal, the most changed one is added, which is that within 4 Å whose 1s level the defect moves most, up or down. In, Ga and Zn count as bonded to O within 2.65, 2.35 and 2.5 Å, and to H within 2.45, 2.2 and 2.25, and H to O within 1.3.", "film's_making": "The film is modelled by 6 cubic, periodic and stoichiometric cells of 150 atoms, with no surface and no hydrogen of their own. A learned potential cooled each from a melt, at 30 K/ps from 1,900 to 700 K, at no pressure. Most compositions were cooled more slowly, but those like this one then tend to crystallise. 2 more of this film's cells were dropped for beginning to crystallise. r²SCAN relaxed the cells to zero pressure, though a cube keeps a shear stress of about 1 GPa, and aged them: it put a vacancy (neutral, and +2) or a proton at each O, or a hydride beside each metal atom, relaxed, undid that and relaxed again, and kept any form that was over 0.04 eV lower with no O–O or metal–metal bond. A wider search can still find lower ones. A sputtered or ALD film isn't made so, and its structure may differ.", "known_errors": "Against PySCF's r²SCAN with all electrons in 11 small molecules, the gradients at In, Ga and Zn were on average 10 to 12% too small with the usual potentials, and 2 to 4% with semicore ones, which free the next s and p shells. With either they were about 4% too small at O, and 3% too large at H. In four cells of amorphous InGaZnO₄, semicore potentials raised In's by 10%, Ga's by 9% and Zn's by 4%. No value here is corrected for that. In five defects' cells with the usual potentials, a cutoff of 600 eV or four k-points moved an element's in r²SCAN by under 1% on average. No larger cell was tried, and no second code has repeated a film.", "lab_check": "Against seven measured couplings of Zn, Ga and O in crystalline oxides and hydroxides, r²SCAN's median miss was 20%, which misses our bar of 15%, LAK's 20% and HSE06's 18%. r²SCAN's were 20 to 26% too small at three Ga, 43% at the one Zn, and up to 17% too large at three O. With semicore potentials, which we tried afterwards, its median miss was 18%. We found none at In or H, or in a film.", "series": "Quadrupole couplings: pairs of H in oxygen vacancies in amorphous In–Zn oxide (In:Zn = 1:5)", "cell": {"name": "cell 1, site 141", "atoms_with_no_defect": "In12 Zn60 O78", "side_Å": 12.31, "film's_density_g/cm³": 5.92}, "charge": "+2", "hydrogen_is": "one H on metal and a hydroxyl", "metals_about_the_vacant_site_in_the_perfect_film": "In3", "atoms_within_4_Å_of_the_defect_or_described_below,_by_their_numbers_in_this_cell,_xyz_in_Å": "the vacant site: 1.97 1.91 0.15; H 149: 0.00 0.00 0.00; H 150: 1.26 1.25 0.39; O 137: -0.50 -0.50 -0.66; In 2: 0.04 2.21 1.22; O 112: 2.80 3.63 0.20; In 7: 3.77 2.19 1.18; Zn 24: 1.07 -1.60 -1.45; Zn 14: -2.18 -1.32 0.25; O 133: -1.19 0.72 2.19; In 5: -1.17 1.18 -2.08; O 115: -1.45 2.39 -0.43; O 123: 3.31 0.60 2.30; In 6: 2.88 1.13 -2.47; Zn 38: -0.39 -1.29 2.62; O 132: 0.79 1.64 -2.66; O 140: 0.78 2.33 3.25; O 101: 2.77 -0.70 -1.55; O 111: -1.32 -2.59 1.46; O 91: 3.02 3.33 -2.65; O 110: -0.18 4.36 1.03; O 134: 1.48 -3.07 -0.18; Zn 21: 3.68 4.60 -1.27; In 10: 1.74 5.37 1.00; Zn 63: 2.30 1.17 3.85; Zn 19: 1.11 3.64 -2.99; O 108: 0.00 -2.46 -2.87; O 122: 5.64 1.06 0.72; O 121: -2.31 -0.20 -3.05; O 89: 1.22 -2.39 2.78; Zn 52: -3.05 1.13 2.14; O 109: -3.70 -0.48 1.13; Zn 25: -1.01 4.30 -0.74; Zn 16: -0.12 -3.91 0.60; O 147: -2.94 -2.41 -1.18", "about_this_form": ["The perfect film here is a lower form of the cell, to which the search for this defect led."], "nuclei": [{"nucleus": "²H of atom 149", "is": "a hydroxyl's H", "neighbours_(and_how_many_O_each_metal_has)": "nearest O at 0.973 and 2.60 Å; its O has Zn at 2.07 Å (4 O), Zn at 2.08 Å (4 O), In at 2.30 Å (5 O); H at 1.82 Å", "C_Q_MHz": {"r²SCAN": 0.279, "LAK": 0.278, "HSE06": 0.281}, "η": {"r²SCAN": 0.02, "LAK": 0.02, "HSE06": 0.02}}, {"nucleus": "²H of atom 150", "is": "an H on metal", "neighbours_(and_how_many_O_each_metal_has)": "In at 1.76 Å (4 O); nearest O at 2.70 and 2.84 Å; H at 1.82 Å", "C_Q_MHz": {"r²SCAN": 0.052, "LAK": 0.054, "HSE06": 0.052}, "η": {"r²SCAN": 0.24, "LAK": 0.24, "HSE06": 0.24}}, {"nucleus": "¹⁷O of atom 137", "is": "a hydroxyl's O", "neighbours_(and_how_many_O_each_metal_has)": "Zn at 2.07 Å (4 O), Zn at 2.08 Å (4 O), In at 2.30 Å (5 O); H at 0.973 Å", "from_the_defect_Å": 0.97, "in_the_perfect_film": "Zn at 1.93 Å (4 O), Zn at 1.94 Å (4 O), In at 2.12 Å (5 O)", "moved_from_there_Å": 0.13, "in_the_perfect_film_in_r²SCAN": {"C_Q_MHz": 3.47, "η": 0.38}, "C_Q_MHz": {"r²SCAN": -5.37, "LAK": -5.66, "HSE06": -5.42}, "η": {"r²SCAN": 0.37, "LAK": 0.34, "HSE06": 0.35}}, {"nucleus": "¹¹⁵In of atom 2", "is": "the nearest metal to an H on metal", "neighbours": "O at 2.16, 2.17, 2.17 and 2.23 Å; H at 1.76 Å; nearest metal Zn at 3.05 Å", "from_the_defect_Å": 1.76, "in_the_perfect_film": "O at 2.09, 2.14, 2.17, 2.21 and 2.26 Å; nearest metal Zn at 3.06 Å", "moved_from_there_Å": 0.24, "in_the_perfect_film_in_r²SCAN": {"C_Q_MHz": 207, "η": 0.47}, "C_Q_MHz": {"r²SCAN": -212, "LAK": -208, "HSE06": -219}, "η": {"r²SCAN": 0.55, "LAK": 0.55, "HSE06": 0.56}}], "other_atoms_within_4_Å": {"columns": "the atom (and its neighbours), its distance from the defect in Å, C_Q in MHz in the perfect film in r²SCAN, the same here in r²SCAN, LAK and HSE06, and η here in r²SCAN", "rows": ["O 112 (In2Zn, was In2Zn2) 1.91 -1.59 -5.43 -5.11 -5.74 0.82", "In 7 (4 O, was 5 O) 2.10 488 -426 -421 -457 0.85", "Zn 24 (4 O) 2.41 -17.7 -16.1 -16.3 -16.9 0.78", "Zn 14 (4 O) 2.56 -13.6 12.8 13.2 13.3 0.36", "O 133 (InZn3) 2.60 2.70 -2.18 -2.23 2.26 0.99", "In 5 (5 O) 2.66 -197 -279 -277 -298 0.63", "O 115 (In2Zn2) 2.83 2.03 -1.88 -1.73 -2.05 0.92", "O 123 (InZn2) 2.85 4.97 5.12 4.68 5.36 0.23", "In 6 (5 O) 2.88 -158 270 266 287 0.28", "Zn 38 (4 O) 2.95 30.0 32.7 33.3 33.0 0.43", "O 132 (In2Zn2) 3.06 -3.19 -3.61 -3.37 -3.89 0.47", "O 140 (InZn3) 3.10 1.71 1.80 1.70 1.92 0.70", "O 101 (In2Zn) 3.14 5.54 5.29 4.85 5.58 0.17", "O 111 (Zn4) 3.25 -2.01 -2.03 -2.00 -2.03 0.57", "O 91 (InZn3) 3.31 2.47 3.49 3.35 3.60 0.38", "O 110 (In2Zn2) 3.37 -0.98 0.96 -0.97 1.03 0.97", "O 134 (Zn4) 3.41 -1.46 -1.29 -1.21 -1.32 0.59", "Zn 21 (5 O, was 4 O) 3.49 23.1 27.2 27.9 27.8 0.49", "In 10 (5 O) 3.56 -216 -153 -151 -163 0.95", "Zn 63 (4 O) 3.62 24.6 23.0 23.4 23.7 0.57", "Zn 19 (4 O) 3.69 -17.5 -17.8 -18.1 -18.8 0.52", "O 108 (Zn4) 3.78 1.36 1.72 1.67 1.75 0.64", "O 122 (InZn4) 3.81 -2.04 -2.18 -2.11 -2.31 0.60", "O 121 (In2Zn2) 3.83 -2.26 -3.24 -3.03 -3.47 0.90", "O 89 (InZn3) 3.86 1.59 1.51 1.49 1.57 0.28", "Zn 52 (4 O) 3.89 23.5 22.7 23.1 23.3 0.72", "O 109 (Zn4) 3.90 1.79 2.02 1.93 2.06 0.68", "Zn 25 (4 O) 3.92 25.1 25.0 25.4 25.5 0.78", "Zn 16 (4 O) 3.96 -4.8 -4.9 -5.1 -5.0 0.30", "O 147 (Zn4) 3.98 -2.08 -1.94 -1.87 -1.98 0.65"]}, "run_times": ["r²SCAN ground state, with core levels and field gradients, in VASP, 2 runs (150 to 151 atoms): 326 to 369 s each on 16 vCPUs (AMD EPYC).", "LAK ground state, with core levels and field gradients, in VASP (151 atoms): 457 s on 16 vCPUs (Intel Xeon).", "HSE06 ground state, with core levels and field gradients, in VASP (151 atoms): 2,867 s on 16 vCPUs (AMD EPYC)."]}